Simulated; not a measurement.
{"formula": "Ca2Pd4ZnSb3", "space_group": "P-4m2", "property": "Mössbauer parameters", "of": {"nucleus": "121Sb"}, "method": {"name": "r²SCAN", "program": "dft", "known_error": "In our tests its isomer shifts missed 16 measured ones by 0.5 mm/s on average, and its quadrupole couplings missed 83 measured ones of various elements, three of them Sb's, by 10% in the median."}, "notes": ["The parameters are for atoms at rest. Velocities are for the γ ray of 37.13 keV. The coupling is eQVzz, for the ground level's tabulated quadrupole moment Q of −543 mb (Stone, IAEA, INDC(NDS)-0833, 2021). A site's number counts its element's sites in the structure's order.", "The isomer shift is against InSb, from the density at the nucleus by a straight line that is fitted to the measured shifts of 16 sites. In our tests that line put InSb itself at +0.47 mm/s, and not at zero. How well it ranks similar crystals hasn't been tested.", "Spin–orbit coupling is left out, which can move the gradients at and beside Sb. In our tests it moved some heavy elements' by next to nothing, and Bi's in Bi₂Se₃ by over half."], "caution": "Some of these results are doubtful; see the notes after them.", "values": {"sites": {"Sb1": {"isomer_shift_mm_per_s": 1.49, "quadrupole_coupling_mm_per_s": 2.19, "Vzz_1e21_V_per_m2": -4.98, "asymmetry": 0, "Vzz_axis": "along c"}, "Sb2": {"isomer_shift_mm_per_s": 1.59, "quadrupole_coupling_mm_per_s": -0.5, "Vzz_1e21_V_per_m2": 1.13, "asymmetry": 0.38, "Vzz_axis": "along c (towards a neighbouring Pd)"}}, "mean_isomer_shift_mm_per_s": 1.56}, "structure": {"cell": {"a": 4.458, "c": 10.775}, "sites": [["Ca", "2g", 0, 0.5, 0.2458], ["Pd", "1a", 0, 0, 0], ["Pd", "1b", 0.5, 0.5, 0], ["Pd", "2g", 0, 0.5, 0.6247], ["Zn", "1c", 0.5, 0.5, 0.5], ["Sb", "1d", 0, 0, 0.5], ["Sb", "2g", 0, 0.5, 0.8642]], "relaxed_in": "r²SCAN", "starting_structure": "a calculated one from the Alexandria database"}, "ground_state": {"method": "r²SCAN", "program": "dft", "energy_above_hull_meV_per_atom": 50, "magnetic_order": "none"}, "notes_on_the_results": {"notes": ["At Sb2, a coarser mesh of k-points changes the quadrupole coupling by 0.04 mm/s.", "By Löwdin's projections, Sb1's valence shell holds 1.60 s and 3.87 p electrons, of which the p orbital along the axis of Vzz holds 1.28 electrons, and the two across it 1.29 each on average; Sb2's valence shell holds 1.56 s and 3.70 p electrons, of which the p orbital along the axis of Vzz holds 1.19 electrons, and the two across it 1.26 each on average. These counts move charge from anions to cations, so they compare only between sites with like neighbours, and to about 0.03 electron. In our tests an imbalance of under 0.2 electron followed the gradient poorly. In a few test crystals an s electron was worth about −19 mm/s of shift, and a p electron +1."]}, "run_times": {"this_property": ["r²SCAN single point with electric field gradients (10 atoms, 1,960 k-points): 33 s on 16 vCPUs (AMD EPYC).", "r²SCAN single point with electric field gradients (10 atoms, 800 k-points): 53 s on 4 vCPUs (AMD EPYC).", "r²SCAN single point (10 atoms, 384 k-points): 40 s on 4 vCPUs (AMD EPYC).", "Together these used 15 vCPU-minutes."]}}